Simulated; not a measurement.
{"formula": "Y3InO", "space_group": "P1", "property": "orbital make-up of the electronic states", "method": {"name": "r²SCAN+rVV10, with Löwdin's projections of the states", "program": "our DFT code", "known_error": "In our tests on 61 crystals, our DFT code and VASP agreed within 0.05 eV on a centre and 1 point on a share nine times in ten, but another choice of orbitals often changes a share by 10 to 60% of itself, and typically moves a centre by 0.1 eV, or by 0.3 for an early metal's d and 0.7 for a metal's p."}, "notes": ["Our DFT code projects the states on free atoms' orbitals, made orthogonal by Löwdin's method, and our own script averages over energy, so counts and shares are approximate.", "A shell's centre is the mean energy of the middle 80% of its filled states, over all its element's atoms, and its marks are the means around their 10% and 90% points. Its count includes its share of the bonds, so a formally empty shell has one too.", "What a shell has below the lowest energy that is counted, as in the 2s bands of N, O and F, is left out, so its count can be short.", "Energies are from the Fermi level, and states are counted down to −12 eV, or −17 for In 5s. A shell may have gaps between its marks, so its centre is a mean and needn't be a level. Weight in a distant band can pull a mark far out, and the centre too.", "Densities of states are of both spins, and are converged to about 5%, except beside narrow peaks and in dips. Those at the Fermi level are averaged over about 0.1 eV, so beside a steep edge they take in its tail.", "The rest of the states lies in shells that aren't named, such as most elements' outer s, or in no orbital, as between the atoms. Most metals' empty p shells aren't projected on, so their neighbours' counts and shares take in part of that weight.", "The d shell of Y is wide enough to take in part of the neighbours' states, so its weight in the filled states and at the Fermi level can be too high.", "These states are calculated without spin–orbit coupling, which would split In 5p."], "caution": "The crystal's structure or ground state is in some doubt; see the notes after the results.", "structure": {"cell": {"a": 6.412, "b": 6.562, "c": 6.817, "alpha": 91.34, "beta": 117.39, "gamma": 97.92}, "sites": [["Y", "1a", 0, 0, 0], ["Y", "1a", 0.059, 0.3958, 0.7048], ["Y", "1a", 0.2019, 0.5567, 0.261], ["Y", "1a", 0.4442, 0.0857, 0.5619], ["Y", "1a", 0.6026, 0.3065, 0.1331], ["Y", "1a", 0.8632, 0.8517, 0.4353], ["In", "1a", 0.4261, 0.8271, 0.9475], ["In", "1a", 0.6391, 0.5678, 0.7439], ["O", "1a", 0.135, 0.8705, 0.3186], ["O", "1a", 0.2328, 0.3015, 0.0593]], "relaxed_in": "r²SCAN+rVV10", "starting_structure": "a calculated one from the Alexandria database"}, "values": {"filled_shells": {"Y 4d": {"electrons_per_atom": 1.8, "centre_eV": -1.99, "lower_mark_eV": -6.0, "upper_mark_eV": -0.2}, "In 5s": {"electrons_per_atom": 1.2, "centre_eV": -5.75, "lower_mark_eV": -6.9, "upper_mark_eV": -3.6}, "In 5p": {"electrons_per_atom": 2.6, "centre_eV": -1.76, "lower_mark_eV": -4.0, "upper_mark_eV": -0.6}, "O 2p": {"electrons_per_atom": 4.8, "centre_eV": -5.84, "lower_mark_eV": -6.3, "upper_mark_eV": -5.0}}, "states_at_the_fermi_level_per_eV_per_atom": 0.44, "mean_states_per_eV_per_atom_in_ranges_from_the_fermi_level": {"−1.5 to 0 eV": 0.64, "−0.3 to 0 eV": 0.62, "0 to 0.3 eV": 0.53, "0 to 1.5 eV": 0.69}, "shares_at_the_fermi_level_percent": {"Y 4d": 77, "In 5p": 11, "O 2p": 2, "In 5s": 1, "the rest": 10}, "states_at_the_fermi_level_per_eV_per_atom_of_its_element": {"Y 4d": 0.57, "In 5s": 0.017, "In 5p": 0.24, "O 2p": 0.044}}, "ground_state": {"method": "r²SCAN+rVV10", "program": "our DFT code", "energy_above_hull_meV_per_atom": 83, "magnetic_order": "ferromagnetic", "kind_of_order_is_decided_in_this_method": false}, "notes_on_the_results": {"notes": ["Within 1.5 eV of the Fermi level the density of states, per eV and atom and averaged over about 0.1 eV, is highest (0.84) at +1.20 eV. Within 1.5 eV of the Fermi level it is lowest (0.43) at +0.05 eV.", "The remaining notes are on the crystal's structure and ground state.", "The crystal lies 83 meV per atom above another structure of this formula, one built by analogy with a form of Pr₃InO, in space group Pm-3m.", "DFT often gives a metal weak moments that the real one lacks, so this one's may not be real."]}, "run_times": {"this_property": ["Our DFT code, r²SCAN+rVV10 single point with density of states, 2 runs (10 atoms, 252 k-points, 1,320-point k-mesh for the density of states, spin-polarised): 11 to 22 min each on 16 vCPUs (Intel Xeon)."]}}